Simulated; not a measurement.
{"formula": "Sr2InTaO6", "space_group": "P2_1/c", "property": "point defect", "of": {"defect": "La on Sr's site"}, "method": {"name": "r²SCAN supercell at one k-point, searched from several starting structures in PBEsol, corrected for its size, and set against HSE06's band edges", "program": "VASP 6.6.1, with our DFT code for the band edges and the permittivity, and pydefect 0.10.1 for the correction"}, "notes": ["Charges from +1 to −1 were calculated, in a supercell of 80 atoms whose images lie 11.5 Å apart. There, at one mean-value k-point, away from Γ, VASP relaxed eleven defect structures with PBEsol, and then, with r²SCAN, the best at each charge that the defect held. A relaxation stops, often at its first step in the second functional, once it is predicted to gain under 4 meV more in the first or 8 meV in the second, and that gain is counted. One that runs out of steps may have up to 50 meV left. The size correction (after Kumagai and Oba) uses a static permittivity of 20 to 23 by axis.", "Where La has a partly filled d or f shell, its levels are less sure, since r²SCAN misplaces such a shell.", "The remaining notes are on the crystal's structure and ground state.", "In a wide-gap oxide of Ti, V, Nb, Ta, Mo or W, the gap in r²SCAN is typically 0 to 15% below the measured edge of absorption, by our tests."], "caution": "Some of these results are doubtful; see the notes after them.", "structure": {"cell": {"a": 5.735, "b": 5.766, "c": 9.933, "beta": 125.19}, "sites": [["Sr", "4e", 0.2555, 0.0292, 0.7496], ["In", "2a", 0, 0, 0], ["Ta", "2d", 0.5, 0, 0.5], ["O", "4e", 0.1913, 0.0158, 0.2606], ["O", "4e", 0.2623, 0.7064, 0.0352], ["O", "4e", 0.3327, 0.2264, 0.0375]], "relaxed_in": "r²SCAN", "starting_structure": "a measured one from the Crystallography Open Database"}, "values": {"host_band_gap_eV": 5.84, "stable_charges": [1, 0, -1], "transition_levels": [{"charges": "+1/0", "above_valence_band_eV": 4.98, "below_conduction_band_eV": 0.86, "kind": "electron localised at the defect"}, {"charges": "0/-1", "above_valence_band_eV": null, "below_conduction_band_eV": null}], "formation_energy_with_fermi_level_at_valence_band_top_eV": {"+1": -3.44, "0": 1.53, "-1": 7.08}, "formation_energy_with_fermi_level_in_mid_gap_eV": -0.52, "growth_for_these_energies": {"favours_the_defect": "most", "chemical_potentials_from_elements_at_0_K_eV": {"La": -4.85, "Sr": -3.65}, "in_equilibrium_with": ["elemental In", "solid InO from Alexandria", "solid La₃TaO₇ from the Materials Project", "solid LaTaO₄ from the Materials Project"]}, "unpaired_electrons": {"+1": 0, "0": 1, "-1": 0}, "capture_of_a_carrier": {"charge_before": 0, "captures": "hole", "zero_phonon_line_eV": 4.98, "relaxation_energy_eV": 1.05, "mean_phonon_energy_meV": 69, "huang_rhys_factor": 15.1, "classical_barrier_to_nonradiative_capture_eV": 3.69, "emission_peak_if_radiative_eV": 3.93, "emission_width_at_300_K_eV": 0.68}}, "ground_state": {"method": "r²SCAN", "program": "our DFT code", "energy_above_hull_meV_per_atom": 0, "magnetic_order": "none"}, "notes_on_the_results": {"notes": ["Aligned by the mean electrostatic potential, HSE06's valence-band top lies 0.76 eV below r²SCAN's, and its conduction-band bottom 0.31 eV above r²SCAN's, whose gap is 4.78 eV with the supercell's settings. These values leave out spin–orbit coupling, which narrows the ground state's gap by 0.03 eV. Unless it is said below, a deep level stays put while those edges move, so its depth changes by that edge's shift.", "At the level (+1/0) the electron is localised on a single Ta (one with 6 O neighbours). Its energy is taken from the orbital that it fills, in the distorted cell with that orbital empty, since r²SCAN would spread it out, and moves with the conduction-band bottom from r²SCAN to HSE06. The level (0/−1) isn't settled, since if the localised electron comes out too deep, it comes out too near the conduction band. The crossing (+1/−1) doesn't depend on that, and lies 5.26 eV above the valence-band top.", "At a charge of +1, it has 8 O at 2.44 to 2.81 Å, where Sr had 8 O at 2.52 to 2.86 Å. At a charge of −1, it has 8 O at 2.33 to 2.88 Å, where Sr had 8 O at 2.52 to 2.86 Å. At a charge of 0 the defect has the localised electron. 60% of its orbital is on one Ta, with 18% on one La nearby. The Ta's 6 bonds to O, of 1.97 to 2.01 Å, lengthen by between 0.03 and 0.06 Å.", "At a charge of 0 the defect can capture a hole from the valence-band top, which frees 4.98 eV. The atoms then move, by 3.0 amu^½ Å in mass-weighted distance, and give 1.05 eV to phonons, so the emission peaks at 3.93 eV. Of that relaxation, 0.36 eV is the correction for the cell's size, mostly for the ions' polarisation beyond it. The motion and its forces are only those within the cell. By the forces that set off that motion, the phonons' mean energy is 69 meV, and so the Huang–Rhys factor is 15. That makes the band 0.63 eV wide at half its height in the cold, and 0.68 eV at 300 K. The two states' parabolas cross 3.7 eV up, which is the classical barrier to capture without light. Any error in HSE06's gap passes into these energies. Stiff modes rule the phonons' mean energy, so the Huang–Rhys factor is a lower bound. The hole is taken from its band's edge, though by this method it first traps itself in this crystal, by 0.59 eV, which would lower the zero-phonon line by as much. In our tests in GaN, this method's emission peaks were 0.15 to 0.9 eV too low.", "By this method an electron also traps itself in the perfect crystal, by 0.45 eV, so no more than the rest of its depth binds it to the defect.", "These numbers aren't settled, and are only for information. Counted from the valence-band top, the runs put the level (0/−1) at 5.55 eV.", "O₂ is taken as no richer than at 1000 K and 1 bar, and all else is at 0 K. With the Fermi level less than 3.44 eV above the valence-band top its energy is below zero, so it would form until it had pushed the Fermi level back.", "The charge 0 is stable by only 0.28 eV, which is within this method's error, so it may not be stable at all. Only the nearest neighbours are listed, so longer bonds may be left out. In such a compound of Ta, HSE06's gap may be too wide as well as too narrow, and the levels' depths err with it. The edges' error also passes into the formation energies of charged states, and of those with a shallow or localised carrier."], "on_the_method": {"known_error": "Twenty donors' levels were 0.15 eV from measured ones on average, but the seven deeper than 0.1 eV were 0.4 off and the worst 1.4; formation energies were 0.5 eV off for Schottky and Frenkel pairs, nearly all in halides, and a like calculation of neutral oxygen vacancies was 0.8 eV off."}}, "run_times": {"this_property": ["Our DFT code, r²SCAN single point (20 atoms, 36 k-points): 16 s on 4 vCPUs (Intel Xeon).", "Our DFT code, HSE06 single point with band energies (20 atoms, 24 k-points, bands at 6 k-points): 62 s on 16 vCPUs (AMD EPYC).", "Our DFT code, r²SCAN single point with band energies (20 atoms, 64 k-points, bands at 4 k-points): 21 s on 4 vCPUs (Intel Xeon).", "Our DFT code, r²SCAN DFPT Γ-point phonons, permittivity and Born charges with their ground state (20 atoms, 36 k-points, further k-points of its own for the field's response): 56 s on 16 vCPUs (AMD EPYC).", "pydefect, finite-size charge corrections, 18 runs: 2 to 3 s each on 4 vCPUs (Intel Xeon), summing to 41 s.", "Its runs, timed or not, include those on the perfect crystal, and any on an element, but not those behind its hull of competing phases."]}}